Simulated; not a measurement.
{"material": "amorphous Fe₆₉B₁₈Nb₇Ge₆", "nominal_atomic_percent": {"B": 18.0, "Fe": 69.0, "Ge": 6.0, "Nb": 7.0}, "how_its_cells_were_made": "The learned potential PET-OMat-S 1.0 cooled 4 melts of about 100 atoms (starting temperature 2400 to 2600 K) at 66 to 71 K/ps, with its pressure corrected to DFT's, to 45% of their starting temperature, and then to 300 K in a few ps. VASP, in r²SCAN at one k-point, with collinear spin from a ferromagnetic start, then relaxed each glass's atoms and volume at 0 K. So fast a quench leaves more disorder than a real glass has, and the composition may really crystallise or unmix.", "cell": "Number 2 of 4. One cell's values scatter about the glass's.", "atoms_in_the_cell": {"B": 19, "Fe": 71, "Ge": 6, "Nb": 7}, "structure": {"method": "A learned potential's quench, relaxed in r²SCAN by VASP.", "cubic_cell_side_angstrom": 10.488, "positions_angstrom": {"B": [[1.66, 10.36, 9.99], [0.9, 1.07, 2.21], [7.6, 5.06, 9.02], [9.04, 5.59, 5.71], [4.07, 3.66, 3.24], [3.25, 0.21, 7.3], [4.73, 7.45, 2.12], [1.91, 6.51, 1.3], [2.05, 2.95, 6.08], [5.28, 7.44, 9.3], [8.63, 8.76, 8.26], [1.55, 5.35, 8.09], [0.48, 2.43, 6.74], [7.89, 1.98, 2.2], [1.0, 3.7, 0.13], [2.5, 8.33, 4.14], [0.05, 6.47, 5.28], [4.65, 1.25, 0.45], [1.06, 4.06, 3.03]], "Fe": [[3.23, 2.33, 7.72], [5.0, 4.86, 4.89], [2.75, 8.19, 2.14], [3.05, 8.94, 6.06], [3.06, 4.67, 6.87], [9.96, 4.58, 4.08], [6.61, 0.13, 1.57], [9.61, 1.94, 8.34], [0.71, 4.69, 6.24], [1.06, 7.06, 7.24], [3.56, 5.84, 2.87], [10.16, 2.78, 2.09], [6.18, 3.13, 3.13], [8.26, 1.1, 6.28], [3.92, 6.39, 0.43], [8.6, 2.46, 4.1], [2.33, 2.41, 2.63], [0.75, 2.48, 4.54], [8.66, 6.29, 0.07], [4.97, 2.76, 9.42], [2.29, 4.48, 1.45], [8.17, 4.27, 2.21], [5.13, 3.79, 7.25], [4.31, 9.68, 3.3], [7.24, 5.1, 6.88], [8.02, 0.28, 8.4], [10.04, 7.56, 9.04], [2.62, 6.57, 5.39], [8.54, 1.04, 0.21], [2.46, 4.26, 4.43], [1.78, 9.25, 8.06], [0.48, 1.62, 0.14], [1.96, 8.27, 10.27], [5.44, 5.36, 9.02], [9.11, 3.45, 6.37], [9.1, 7.43, 6.58], [0.96, 5.77, 9.97], [10.15, 9.94, 9.46], [4.63, 9.13, 8.13], [10.44, 5.16, 1.62], [6.43, 7.2, 0.7], [0.78, 8.54, 5.42], [0.95, 3.47, 8.57], [6.62, 4.8, 0.45], [6.98, 7.08, 5.24], [1.2, 6.39, 3.41], [7.31, 2.95, 8.45], [7.54, 4.74, 4.5], [2.72, 0.22, 1.3], [3.58, 0.39, 9.34], [1.69, 0.68, 6.07], [4.53, 7.45, 4.23], [6.58, 2.45, 0.73], [4.52, 1.48, 2.44], [0.49, 9.83, 1.19], [3.16, 6.94, 8.56], [4.53, 3.76, 1.16], [6.1, 0.62, 9.65], [7.31, 7.03, 8.36], [6.08, 5.88, 2.74], [2.07, 0.01, 3.7], [7.25, 9.16, 6.84], [9.37, 0.53, 2.57], [1.33, 1.08, 8.34], [8.5, 9.11, 4.8], [6.99, 8.95, 9.59], [9.54, 5.33, 8.08], [9.98, 9.82, 7.08], [3.09, 4.47, 9.39], [2.73, 2.34, 10.45], [0.07, 7.48, 1.21]], "Ge": [[10.1, 0.42, 4.87], [0.06, 8.76, 3.22], [6.61, 8.47, 3.01], [5.34, 9.3, 5.56], [6.62, 2.84, 5.65], [8.59, 8.92, 0.89]], "Nb": [[4.65, 9.17, 0.49], [3.93, 2.0, 5.02], [8.8, 6.76, 3.24], [9.16, 3.74, 10.26], [5.01, 6.8, 6.83], [6.75, 0.57, 4.11], [5.56, 0.97, 7.26]]}}, "density": {"method": "The volume that VASP's r²SCAN gave after the learned potential's quench.", "known_error": "Against 31 measured amorphous metals it was 3% high on average, and its root-mean-square error in a change was 9%.", "g_per_cm3": 7.57}}